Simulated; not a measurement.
{"material": "amorphous Sb₄₅Se₅₅", "family": "infrared chalcogenide glasses", "design": {"base": "Sb", "second": "Se", "second_percent": 55, "third": null, "third_percent": 0, "fourth": null, "fourth_percent": 0}, "nominal_atomic_percent": {"Sb": 45.0, "Se": 55.0}, "method": "One cell of this glass, which learned potentials quenched from the melt and DFT then relaxed. One cell's values scatter about the glass's. The melts were cooled under a load, which was chosen to bring six trial glasses near their measured densities. So fast a quench leaves more disorder than a real glass has, and the composition may really crystallise or unmix. VASP then calculated the cells in r²SCAN+rVV10 at one k-point, without spin. A cell counts as relaxed if no force is over 0.15 eV/Å. A learned potential proposes how the ions follow a strain or a field, and directions in which it slides are pinned. That can leave one cell's modulus a fifth too high. The moduli are Voigt's averages, an upper bound. Neighbours are counted within 0.4 Å of the sum of their covalent radii but not across four-membered rings, and their means are over the atoms. The mean bond length averages each kind of bond's median. The formation energy is from the elements' crystals and molecules, whose runs had their own cutoff and k-meshes, with no correction. The electrons' responses are plain r²SCAN's. The spectrum is of independent electrons on a finer mesh, with the empty bands raised by HSE06's shift. Tauc's line is fitted where α is 100,000 to 400,000 per cm. The index is at 1550 nm, from that spectrum alone. The index leaves out the defects' absorption, below the Tauc gap or under 0.25 eV in r²SCAN. A nearly gapless cell's index can be a fifth from the others'.", "check_against_measurements": {"summary": "Against measurements on chalcogenide films and glasses, this method's mean error, and its root-mean-square error in a change, were: density 3% low and 4% (32 cases, and 1 with no value); Young's modulus 14% low and 20% (32 cases); index 7% high and 11% (18 cases); dielectric constant κ 4% high and 24% (8 cases, and 2 with no value); Tauc gap 22% low and 29% (27 cases). Over amorphous materials of all sorts, they were 1% high and 2% for 50 bond lengths, and 1% high and 13% for 53 coordination numbers. Between like materials the Tauc gap did no better than predicting no change. There were too few cases to judge dielectric constant κ. No formation energy or thermal conductivity was compared.", "properties": {"density": {"bar": "met", "least_change_taken_as_resolved": "10%"}, "Young's modulus": {"bar": "missed, with an error in a change of 20%, against a bar of 13% and 44% for predicting no change", "least_change_taken_as_resolved": "22%"}, "refractive index": {"bar": "missed, with an error in a change of 11%, against a bar of 3.5% and 22% for predicting no change", "least_change_taken_as_resolved": "13%"}, "mean bond length": {"bar": "missed, with an error in a change of 2.7% among films, against a bar of 2% and 22% for predicting no change", "least_change_taken_as_resolved": "4%"}, "mean coordination number": {"bar": "missed, with an error in a change of 13% (15% among films), against a bar of 10% and 69% for predicting no change", "least_change_taken_as_resolved": "17%"}}, "failed": {"Tauc gap, between like materials": "an error in a change of 29%, against a bar of 9% and 24% for predicting no change"}}, "atoms_in_the_cell": {"Sb": 46, "Se": 56}, "density_g_per_cm3": 5.414, "youngs_modulus_gpa": 24.326, "mean_coordination": 2.588, "mean_bond_length_angstrom": 2.673, "formation_energy_ev_per_atom": -0.159, "static_dielectric_constant": 26.119, "refractive_index": 3.713, "tauc_gap_ev": 0.969, "bulk_modulus_gpa": 19.623, "shear_modulus_gpa": 9.404, "electronic_dielectric_constant": 13.757, "hse06_gap_between_levels_at_gamma_ev": 0.715, "failures": [], "structure_from_the_learned_potential": {"cubic_cell_side_angstrom": 14.515, "positions_angstrom": {"Sb": [[7.152, 8.314, 7.397], [11.936, 6.218, 14.22], [1.829, 9.535, 3.086], [3.144, 10.087, 13.272], [6.774, 2.907, 10.643], [8.959, 14.317, 0.583], [7.859, 0.98, 4.125], [12.249, 10.19, 2.523], [2.39, 7.261, 10.827], [0.493, 12.016, 0.567], [3.053, 3.671, 11.567], [9.931, 2.925, 3.43], [6.284, 11.423, 9.801], [10.18, 10.16, 4.621], [0.195, 10.762, 8.088], [1.846, 7.152, 6.343], [13.234, 3.967, 10.556], [2.959, 12.922, 1.892], [6.457, 3.409, 6.734], [6.436, 7.895, 10.909], [2.732, 3.744, 1.126], [1.61, 0.817, 4.734], [3.452, 12.708, 7.55], [9.344, 14.415, 12.166], [12.229, 11.824, 13.325], [13.548, 3.055, 6.984], [6.19, 4.256, 0.528], [6.202, 10.591, 4.481], [12.148, 7.677, 7.016], [1.749, 0.581, 7.657], [12.799, 5.279, 4.128], [9.019, 4.478, 14.154], [1.731, 6.437, 0.413], [7.456, 7.034, 3.288], [3.627, 3.893, 7.194], [10.83, 13.753, 6.027], [6.829, 0.766, 7.966], [8.57, 8.413, 14.327], [5.499, 13.899, 13.937], [12.832, 0.007, 9.841], [0.55, 0.827, 13.154], [12.764, 7.858, 10.814], [3.674, 4.266, 3.83], [14.437, 3.235, 1.63], [12.246, 14.284, 2.233], [10.955, 10.94, 9.505]], "Se": [[0.914, 9.456, 0.068], [9.946, 13.128, 8.574], [8.476, 6.699, 12.429], [1.758, 12.688, 12.958], [6.356, 7.262, 0.924], [11.342, 5.767, 10.27], [9.088, 2.97, 12.053], [13.916, 13.86, 7.435], [3.859, 7.407, 13.07], [0.503, 4.128, 4.842], [4.011, 1.69, 4.206], [6.258, 10.207, 12.139], [7.494, 4.616, 8.805], [6.353, 4.319, 3.242], [0.231, 0.553, 1.778], [11.966, 1.478, 4.31], [8.191, 9.811, 2.883], [13.552, 7.704, 4.825], [4.108, 12.855, 10.049], [3.967, 2.491, 9.425], [14.099, 3.331, 13.59], [13.463, 11.393, 10.337], [5.023, 9.32, 8.704], [0.469, 8.066, 8.431], [2.354, 12.85, 4.417], [6.776, 14.107, 11.664], [8.597, 8.594, 9.556], [5.471, 4.654, 12.076], [12.427, 10.447, 6.831], [9.924, 7.711, 5.545], [3.989, 6.379, 7.784], [11.613, 4.758, 6.488], [9.074, 1.286, 6.522], [4.01, 10.546, 2.024], [0.367, 4.573, 8.605], [12.285, 14.411, 13.286], [2.146, 9.808, 10.884], [3.256, 1.522, 12.892], [10.464, 2.484, 0.953], [2.588, 9.556, 5.697], [13.059, 12.377, 3.834], [7.153, 12.337, 0.612], [9.141, 13.212, 4.03], [5.469, 8.075, 4.655], [0.121, 6.44, 11.985], [0.568, 1.115, 10.544], [6.699, 1.347, 0.755], [5.534, 13.782, 6.316], [10.248, 7.197, 1.496], [11.667, 2.336, 9.091], [10.656, 11.476, 0.88], [7.706, 10.708, 6.619], [9.902, 11.61, 11.974], [13.761, 6.491, 1.547], [11.75, 8.587, 13.118], [2.718, 7.136, 2.722]]}}, "structure_relaxed_by_dft": {"cubic_cell_side_angstrom": 14.541, "positions_angstrom": {"Sb": [[7.317, 8.296, 7.322], [12.085, 6.219, 14.269], [1.815, 9.455, 2.909], [3.17, 10.087, 13.146], [6.741, 2.877, 10.728], [8.838, 14.253, 0.707], [7.782, 0.983, 3.89], [12.144, 10.067, 2.548], [2.195, 7.261, 10.744], [0.48, 11.986, 0.452], [3.089, 3.778, 11.788], [9.925, 2.832, 3.445], [6.485, 11.392, 9.906], [10.081, 10.324, 4.689], [0.064, 10.88, 8.02], [1.724, 7.224, 6.34], [13.113, 3.909, 10.576], [2.878, 12.992, 1.835], [6.271, 3.423, 6.779], [6.444, 7.863, 10.834], [2.755, 3.56, 1.297], [1.853, 0.916, 4.89], [3.649, 12.461, 7.487], [9.409, 14.366, 12.268], [12.297, 11.914, 13.311], [13.598, 3.153, 6.895], [6.305, 4.695, 0.629], [6.098, 10.689, 4.519], [11.92, 7.767, 7.087], [1.992, 0.337, 7.745], [12.539, 5.472, 4.162], [9.197, 4.461, 14.161], [1.733, 6.181, 0.43], [7.518, 7.24, 3.305], [3.43, 3.994, 7.295], [10.949, 14.017, 6.311], [6.801, 0.75, 7.902], [8.855, 8.455, 14.234], [5.489, 13.933, 13.931], [12.901, 0.03, 9.923], [0.697, 0.812, 13.185], [12.582, 7.774, 10.77], [3.803, 4.299, 3.9], [14.425, 3.064, 1.743], [12.206, 14.037, 2.503], [10.893, 10.996, 9.471]], "Se": [[0.944, 9.45, 14.487], [9.82, 13.215, 8.658], [8.485, 6.654, 12.46], [1.771, 12.657, 12.868], [6.44, 7.419, 0.868], [11.176, 5.669, 10.287], [9.094, 2.899, 12.091], [14.103, 13.912, 7.506], [3.748, 7.402, 12.918], [0.269, 4.371, 4.759], [4.338, 1.782, 4.496], [6.348, 10.097, 12.201], [7.518, 4.5, 8.839], [6.452, 4.545, 3.332], [0.183, 0.457, 1.911], [12.08, 1.472, 4.339], [8.15, 10.021, 2.889], [13.336, 7.884, 4.89], [4.312, 12.877, 9.943], [3.925, 2.742, 9.537], [14.379, 3.336, 13.687], [13.424, 11.351, 10.323], [5.173, 9.331, 8.76], [0.283, 8.151, 8.382], [2.466, 12.99, 4.405], [6.885, 13.952, 11.678], [8.704, 8.52, 9.541], [5.525, 4.698, 12.183], [12.243, 10.606, 6.869], [9.723, 7.598, 5.62], [3.861, 6.501, 7.791], [11.572, 4.805, 6.575], [8.863, 1.341, 6.315], [3.986, 10.622, 1.983], [0.316, 4.591, 8.71], [12.347, 14.497, 13.281], [2.025, 9.812, 10.81], [3.354, 1.471, 12.845], [10.446, 2.384, 0.944], [2.496, 9.582, 5.576], [13.549, 12.052, 3.588], [7.038, 12.294, 0.624], [9.771, 13.051, 4.168], [5.482, 8.125, 4.654], [14.453, 6.464, 12.036], [0.543, 1.246, 10.598], [6.753, 1.378, 0.549], [5.553, 13.812, 6.206], [10.264, 7.097, 1.503], [11.688, 2.244, 9.019], [10.727, 11.525, 0.875], [7.66, 10.804, 6.627], [9.943, 11.638, 12.039], [13.877, 6.484, 1.626], [11.708, 8.597, 13.179], [2.874, 7.112, 2.575]]}}, "run_times": ["melt and quench on a learned NEP in LAMMPS, and an anneal on PET-MAD-S 1.6, 6 runs (98 to 102 atoms): 977 to 1,271 s each on 4 vCPUs (AMD EPYC).", "r²SCAN+rVV10 relaxation in VASP, 6 runs (98 to 102 atoms): 710 to 2,126 s each on 16 vCPUs (AMD EPYC, Intel Xeon).", "r²SCAN response to a field in VASP, 4 runs (98 to 102 atoms): 1,260 to 3,046 s each on 16 vCPUs (AMD EPYC, Intel Xeon).", "r²SCAN+rVV10 force constants in VASP, 4 runs (98 to 102 atoms): 444 to 762 s each on 16 vCPUs (AMD EPYC, Intel Xeon).", "r²SCAN+rVV10 elastic constants in VASP, 6 runs (98 to 102 atoms): 619 to 2,160 s each on 16 vCPUs (AMD EPYC, Intel Xeon).", "HSE06 levels in VASP, 4 runs (98 to 102 atoms): 170 to 281 s each on 16 vCPUs (AMD EPYC).", "r²SCAN optical spectrum in VASP, 4 runs (98 to 102 atoms): 581 to 707 s each on 16 vCPUs (AMD EPYC)."]}